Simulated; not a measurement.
{"formula": "PbIn2Br8", "space_group": "C2/c", "property": "Bader charges", "method": {"name": "r²SCAN+rVV10, with Bader's analysis of the density", "program": "our DFT code", "known_error": "In our tests on over 100 crystals, our DFT code's and VASP's mean charges of an element differed by 0.01 e in the median, and by about 0.3 e at most, in perchlorates, where our DFT code's match a calculation with all the electrons."}, "notes": ["A Bader charge is not an oxidation state: in a salt it's usually smaller, and in an alloy it also counts how the atoms share the space.", "Our own script averages the atoms' charges, and gives any maximum of the density on a bond between two like atoms of a non-metal or metalloid to those atoms.", "The values leave out spin–orbit coupling.", "The remaining notes are on the crystal's structure and ground state.", "Without spin–orbit coupling, the gap in r²SCAN+rVV10 of a halide of Tl or Pb is typically about 10% too narrow.", "With spin–orbit coupling a gap in r²SCAN+rVV10 is usually too narrow, so it needn't be nearer the real one than the gap without."], "caution": "The crystal's structure or ground state is in some doubt; see the notes after the results.", "structure": {"cell": {"a": 17.295, "b": 9.717, "c": 12.375, "beta": 133.46}, "sites": [["Pb", "4e", 0, 0.0143, 0.25], ["In", "8f", 0.0924, 0.2715, 0.0531], ["Br", "8f", 0.0899, 0.1566, 0.6474], ["Br", "8f", 0.1429, 0.2467, 0.2989], ["Br", "8f", 0.1104, 0.5052, -0.0052], ["Br", "8f", 0.2011, 0.0976, 0.0475]], "relaxed_in": "r²SCAN+rVV10", "starting_structure": "a calculated one from the Alexandria database"}, "values": {"mean_charges_e": {"Pb": 1.22, "In": 1.46, "Br": -0.52}, "mean_basin_volumes_Å3": {"Pb": 26.3, "In": 18.3, "Br": 38.8}}, "ground_state": {"method": "r²SCAN+rVV10", "program": "our DFT code", "energy_above_hull_meV_per_atom": 64, "magnetic_order": "none"}, "notes_on_the_results": {"notes": ["The remaining notes are on the crystal's structure and ground state.", "The crystal's relaxation moved far from the starting structure."]}, "run_times": {"this_property": ["Our DFT code, r²SCAN+rVV10 single point with Bader charges (22 atoms, 60 k-points): 37 s on 16 vCPUs (Intel Xeon)."]}}